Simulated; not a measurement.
{"formula": "PtSnSe", "space_group": "Pca2_1", "property": "point defect", "of": {"defect": "S on Se's site"}, "method": {"name": "HSE06 supercell at one k-point, with the atoms held where r²SCAN left them after a search in PBEsol, and corrected for its size", "program": "VASP 6.6.1, with our DFT code for the band gap and the permittivities, and pydefect 0.10.1 for the correction", "known_error": "This sort of defect wasn't checked systematically, but donors' levels deeper than 0.1 eV were 0.3 eV from measured ones on average, and anion vacancies' 0.5 eV."}, "notes": ["Charges from +2 to −2 were calculated, in a supercell of 48 atoms whose images lie 10.9 Å apart. There, at one mean-value k-point, away from Γ, VASP relaxed 15 defect structures with PBEsol, and then, with r²SCAN, the best at each charge that the defect held. A relaxation stops, often at its first step in the second functional, once it is predicted to gain under 4 meV more in the first or 8 meV in the second, and that gain is counted. One that runs out of steps may have up to 50 meV left. The size correction (after Kumagai and Oba) uses a static permittivity of 25 to 29 by axis.", "VASP then ran HSE06 on one of the defect's structures and on the perfect cell, with the atoms held. Those are the states that were stable in r²SCAN or might become so, and the hybrid hasn't tested any other charge. The valence-band top is the perfect cell's highest level, moved by r²SCAN's step from its k-point to the true top, and the gap of 0.6 eV is HSE06's by our DFT code. These values leave out spin–orbit coupling, which hardly changes the ground state's gap.", "An electron that might trap itself beside it wasn't sought. Only the nearest neighbours are listed, so longer bonds may be left out."], "caution": "The crystal's structure or ground state is in some doubt; see the notes after the results.", "values": {"host_band_gap_eV": 0.64, "stable_charges": [0], "transition_levels": []}, "structure": {"cell": {"a": 6.319, "b": 6.335, "c": 6.297}, "sites": [["Pt", "4a", 0.0009, 0.2457, 0], ["Sn", "4a", 0.1207, 0.6276, 0.1201], ["Se", "4a", 0.1223, 0.1286, 0.3783]], "relaxed_in": "r²SCAN", "starting_structure": "a calculated one from the Materials Cloud three-dimensional crystals database, as copied in the data set Massive Atomic Diversity"}, "ground_state": {"method": "r²SCAN", "program": "our DFT code", "energy_above_hull_meV_per_atom": 0, "magnetic_order": "none"}, "notes_on_the_results": {"notes": ["The defect is neutral at every Fermi level, with no level found in the gap. No positive state was found to be stable in the gap. No negative state was found to be stable in the gap.", "Counting from the valence-band top, the study from r²SCAN's energies, in the same gap, has no level in the gap.", "At a charge of 0, it has 3 Pt at 2.54 to 2.58 Å and 1 Sn at 2.58 Å, where Se had 3 Pt at 2.61 Å and 1 Sn at 2.66 Å.", "The remaining notes are on the crystal's structure and ground state.", "In r²SCAN, a gap as narrow as this crystal's is often half the real one, or less."]}, "run_times": {"this_property": ["Our DFT code, r²SCAN single point (12 atoms, 36 k-points): 12 s on 4 vCPUs (AMD EPYC).", "Our DFT code, HSE06 single point with band energies, 2 runs (12 atoms, 54 k-points): 1.8 min (bands at 1 k-point) and 2.9 min (bands at 6 k-points) on 16 vCPUs (AMD EPYC).", "Our DFT code, HSE06 single point (12 atoms, 54 k-points): 75 s on 16 vCPUs (AMD EPYC).", "Our DFT code, r²SCAN single point with band energies (12 atoms, 5×5×5 k-mesh, bands at 4 k-points): 19 s on 4 vCPUs (AMD EPYC).", "Our DFT code, r²SCAN DFPT Γ-point phonons, permittivity and Born charges with their ground state (12 atoms, 150 k-points, 576-point k-mesh for the density and further k-points of its own for the field's response): 5.6 min on 16 vCPUs (AMD EPYC).", "pydefect, finite-size charge corrections, 12 runs: 2 s each on 4 vCPUs, summing to 24 s.", "Its runs, timed or not, include those on the perfect crystal, and the semilocal search for the defect's structures."]}}